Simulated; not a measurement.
{"formula": "KEuMnH6", "space_group": "F-43m", "property": "band gap", "method": {"name": "HSE06, without phonons or spin–orbit coupling", "program": "our DFT code", "known_error": "In our tests on three rock-salt chalcogenides of divalent europium, HSE06's gap was 1 to 1.5 eV narrower than the measured one, and we have no test on its other compounds."}, "notes": ["The least direct gap is taken within one spin.", "With divalent europium this gap depends on the code: VASP's is usually about 0.3 eV narrower than our DFT code's.", "HSE06's band edges were sought on its k-mesh, at points where the ground state's bands lie at or near their edges, and where its own levels pointed to a narrower gap. So a place that symmetry doesn't fix is usually taken from those bands, and is only rough.", "HSE06 can hold up moments and open a false gap in a compound that is really a metal, as many with one d electron or a mixed valence are.", "HSE06 with spin–orbit coupling isn't set up here for magnets.", "Coordinates of k are in the reciprocal axes of the conventional cell.", "The remaining notes are on the crystal's structure and ground state.", "r²SCAN can make the volume of a compound of divalent Eu 5% too small.", "r²SCAN puts europium's filled 4f states too high, so the real gap may be much wider than r²SCAN's.", "r²SCAN can choose the wrong magnetic order, or give one to a crystal that really has none."], "caution": "The crystal's structure or ground state is in some doubt; see the notes after the results.", "values": {"band_gap_eV": 1.9, "gap_type": "indirect, but nearly direct", "valence_top_at": "near k = (0.5, 0.5, 0)", "conduction_bottom_at": "X", "least_direct_gap_eV": 1.92, "least_direct_gap_at": "X", "band_gap_with_spin_orbit_eV": null}, "structure": {"cell": {"a": 7.561}, "sites": [["K", "4a", 0, 0, 0], ["Eu", "4b", 0.5, 0.5, 0.5], ["Mn", "4c", 0.25, 0.25, 0.25], ["H", "24g", 0.0314, 0.25, 0.25]], "relaxed_in": "r²SCAN", "starting_structure": "a calculated one, made by putting other elements into a structure from the Materials Project or the Crystallography Open Database and relaxing it with the learned potential PET-OMat"}, "ground_state": {"method": "r²SCAN", "program": "our DFT code", "energy_above_hull_meV_per_atom": 31, "band_gap_eV": 0.13, "magnetic_order": "ferrimagnetic"}, "notes_on_the_results": {"notes": ["Both edges belong to the majority spin.", "The remaining notes are on the crystal's structure and ground state.", "A distortion to a lower symmetry strains the crystal by up to 1.0% and shifts atoms by up to 0.03 Å, which is averaged out in the structure that is given."]}, "run_times": {"this_property": ["Our DFT code, HSE06 single point with band energies (9 atoms, 4×4×4 k-mesh, bands at 2 k-points, spin-polarised): 34 s on 16 vCPUs (Intel Xeon)."]}}